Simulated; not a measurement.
{"formula": "BaZn2InSn", "space_group": "P4/nmm", "property": "Mössbauer parameters", "of": {"nucleus": "119Sn"}, "method": {"name": "r²SCAN", "program": "dft", "known_error": "In our tests its isomer shifts missed 27 measured ones by 0.12 mm/s on average, and its splittings were typically a quarter off, and too large for tin(II)."}, "notes": ["The parameters are for atoms at rest. Velocities are for the γ ray of 23.87 keV. The splitting has the sign of eQVzz, for the excited level's tabulated quadrupole moment Q of −132 mb (Stone, IAEA, INDC(NDS)-0833, 2021).", "The isomer shift is against CaSnO₃ or SnO₂, from the density at the nucleus by a straight line that is fitted to the measured shifts of 27 sites. How well it ranks similar crystals hasn't been tested.", "Spin–orbit coupling is left out, which can move the gradients at and beside In and Sn. In our tests it moved some heavy elements' by next to nothing, and Bi's in Bi₂Se₃ by over half."], "values": {"sites": {"Sn": {"isomer_shift_mm_per_s": 1.88, "quadrupole_splitting_mm_per_s": -0.12, "Vzz_1e21_V_per_m2": 1.44, "asymmetry": 0, "Vzz_axis": "along c (towards a neighbouring Zn)"}}}, "structure": {"origin_choice": 2, "cell": {"a": 4.684, "c": 11.565}, "sites": [["Ba", "2c", 0.25, 0.25, 0.2405], ["Zn", "2a", 0.75, 0.25, 0], ["Zn", "2c", 0.25, 0.25, 0.636], ["In", "2b", 0.75, 0.25, 0.5], ["Sn", "2c", 0.25, 0.25, 0.8717]], "relaxed_in": "r²SCAN", "starting_structure": "a calculated one from the Open Quantum Materials Database"}, "ground_state": {"method": "r²SCAN", "program": "dft", "energy_above_hull_meV_per_atom": 5, "magnetic_order": "none"}, "notes_on_the_results": {"notes": ["At Sn, a coarser mesh of k-points changes the quadrupole splitting by 0.01 mm/s.", "By Löwdin's projections, Sn's valence shell holds 1.53 s and 3.59 p electrons, of which the p orbital along the axis of Vzz holds 1.22 electrons, and the two across it 1.18 each on average. These counts move charge from anions to cations, so they compare only between sites with like neighbours, and to about 0.03 electron. In our tests an imbalance of under 0.2 electron followed the gradient poorly. In a few test crystals an s electron was worth about +3.6 mm/s of shift, and a p electron −0.4."]}, "run_times": {"this_property": ["r²SCAN single point with electric field gradients, 2 runs (10 atoms): 11 s (726 k-points) and 18 s (1,568 k-points) on 16 vCPUs (AMD EPYC).", "r²SCAN single point (10 atoms, 384 k-points): 32 s on 4 vCPUs (AMD EPYC).", "Together these used 9.9 vCPU-minutes."]}}